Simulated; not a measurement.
{"formula": "ZrTi4N2", "space_group": "R-3m", "property": "magnetic moments under pressure", "method": {"name": "r²SCAN, from cells of slightly less and more volume with the shape and atoms relaxed, at 0 K", "program": "dft", "known_error": "In our tests of r²SCAN on three strongly magnetic metals, the net moment's fall with pressure was within 12% of the measured one in two of them, but three times too small in YFe₂, and in 29 crystals whose d ln m/d ln V was 1 or more, another meta-GGA found no magnetic order in half, and typically differed by a factor of two in the rest."}, "caution": "Some of these results are doubtful; see the notes after them.", "structure": {"cell": {"a": 3.007, "c": 37.356}, "sites": [["Zr", "3a", 0, 0, 0], ["Ti", "6c", 0, 0, 0.1334], ["Ti", "6c", 0, 0, 0.4053], ["N", "6c", 0, 0, 0.2312]], "relaxed_in": "r²SCAN", "starting_structure": "a calculated one from the Alexandria database"}, "values": {"log_moment_slope_with_log_volume": 1.93, "hydrostatic_bulk_modulus_GPa": 151}, "ground_state": {"method": "r²SCAN", "program": "dft", "energy_above_hull_meV_per_atom": 102, "magnetic_order": "antiferromagnetic", "kind_of_order_is_decided_in_this_method": false}, "notes_on_the_results": {"notes": ["With 2% less and more volume (steps of 0.02 in ln V), and the shape and atoms relaxed, in the same magnetic order, the pressure changes by +3.15 and −2.90 GPa, which is a bulk modulus of 151 GPa. Each 1% of volume changes a by 0.31% and c by 0.39%.", "The integral of the spin density's size, which is 0.15 μB per atom, changes by −4.60% when squeezed and by +3.11% when stretched, so d ln m/d ln V is 1.93.", "Its elastic constants didn't settle whether the structure is mechanically stable, and these results are for it with its symmetry kept.", "The remaining notes are on the crystal's structure and ground state.", "The magnetic order is undecided, since the lowest states are too close to rank with confidence. DFT often gives a metal weak moments that the real one lacks, so this one's may not be real."]}, "run_times": {"this_property": ["r²SCAN relaxation in a fixed cell, 5 runs (14 atoms, 512 k-points, spin-polarised): from 37 s (3 steps) to 79 s (4 steps) on 16 vCPUs (AMD EPYC), summing to 4.7 min."]}}